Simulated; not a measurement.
{"material": "amorphous SiO₂/largely crystalline HfO₂ with an oxide layer of 50% Ba and 50% Rb", "family": "dipole layers between amorphous silica and largely crystalline hafnia", "design": {"dopant": "Ba", "codopant": "Rb", "share": 50}, "added_cations_1e14_per_cm2": {"Ba": 3.63, "Rb": 3.63}, "method": "Learned potentials made this structure. NEP89 quenched the two films, and PET-MAD relaxed them, and then, with every mass set to 25 u, melted the middle of the stack at 5000 K, held it at 3200 K for 4.5 ps, cooled it to 1400 K in 9 ps and then to 100 K, and relaxed it. r²SCAN at 500 eV (PAW, Γ point, dipole correction) then relaxed it for up to 12 steps, towards 0.12 eV/Å. Atoms tagged 0 stayed where the potentials put them, and those tagged 2 moved as one body. The undoped stacks' and crystalline oxides' values were calculated beforehand in the DFT code, with the same PAW files. A threshold shift is the vacuum step of a blank, which is the same stack with a layer of HfO₂, less this stack's.", "check_against_measurements": "This method missed its check: for six elements, differences between mean shifts were 0.32 V off, where 0.25 was allowed and predicting no change gives 0.44. That supports a large change's direction, and not its size. The other quantities are unchecked. No measured shift was compared for Ba. No measured shift was compared for Rb.", "limits": "There is no silicon channel, gate metal or fixed charge, and the layer was put at the interface by hand. The potentials have no explicit long-range electrostatics. PET-MAD's energies favour large dipoles more than r²SCAN's do, so it probably exaggerates differences between layers. The slab's free faces can set its gap. The melt's height is fixed by an assumed volume for each oxide, which the added thickness mostly repeats.", "note": "This is one small glass. Its step scatters from glass to glass by 0.6 to 1.2 V, depending on the layer, so only the mean of many is a prediction. A state's shares are as the DFT code divides it among the atoms, and another division would give other shares.", "zero_of_the_shifts": "The blank only adds HfO₂ to HfO₂, which should shift nothing, yet its vacuum step lies 0.26 ± 0.05 V from that of the stack with no layer, for an unknown cause. So the zero of these shifts is unsure by about that much, and those from the blank were mostly more negative than the measured ones.", "threshold_shift_of_all_cells_V": {"mean": -1.64, "standard_error": 0.106, "cells": 126, "mean_from_the_stack_with_no_layer": -1.378}, "r2SCAN": {"vacuum_step_hafnia_less_silica_eV": 0.334, "slab_gap_eV": 3.136, "highest_filled_state_shares": {"Si": 0.0, "O": 0.96, "Hf": 0.01, "Rb": 0.01, "Ba": 0.02}, "lowest_empty_state_shares": {"Si": 0.26, "O": 0.69, "Hf": 0.0, "Rb": 0.03, "Ba": 0.01}, "threshold_shift_V": -1.185, "largest_force_left_eV_per_angstrom": 0.063, "dopants": {"Ba": {"effective_coordination_number": 5.48, "oxygen_bond_angstrom": 2.672, "share_of_its_oxygens_on_Si": 0.24, "share_of_its_oxygens_on_Hf": 0.76}, "Rb": {"effective_coordination_number": 4.13, "oxygen_bond_angstrom": 2.822, "share_of_its_oxygens_on_Si": 0.53, "share_of_its_oxygens_on_Hf": 0.47}}, "Si_O_Si_bridges": 44, "oxygens_on_one_Si": 5, "O_O_bonds": 1}, "structure_from_the_learned_potentials": {"cell_angstrom": [10.5, 10.5, 30.0], "elements": "Si O Si O O O O O O Si O O O O Si Si O Si O Si O O O O Si O Si Si O O Si O O Si Si Si O O O Si O Si O O O Si Si Si Si O O O O O O O O O O O Si Si O O Si O O Si O O O O O O O Hf Hf O O Hf O O O Hf O O Hf O Hf O O Hf O Hf O O Hf Hf O O Hf O O Hf O O O O Hf Hf Hf O O O O O Hf O Hf O O O O O O O O Hf Hf O O O Hf Hf Hf O O O O O O Hf Hf O O Rb O Ba Rb Ba Ba O Ba O Rb Rb O O", "tags": "00010100001101010001111001111001111101100101001000011001000111011110001111212111112121212121211111221211212122221112212222211211122122121222122211111111111111", "positions_angstrom": [[9.522, 5.212, 6.667], [1.116, 10.161, 7.878], [8.882, 2.516, 6.66], [0.024, 8.206, 12.672], [2.77, 6.05, 5.835], [1.131, 10.499, 11.994], [8.828, 3.955, 5.883], [6.67, 3.954, 9.233], [2.35, 8.626, 5.953], [1.227, 9.735, 6.288], [1.433, 5.876, 12.865], [2.22, 7.916, 11.299], [7.623, 1.512, 6.393], [4.622, 8.17, 10.422], [9.323, 7.994, 6.607], [3.659, 4.266, 9.307], [2.025, 3.406, 5.572], [4.542, 7.228, 9.118], [2.175, 1.933, 7.623], [2.613, 0.386, 11.423], [8.169, 2.748, 12.054], [0.785, 1.855, 9.773], [2.604, 1.988, 11.747], [5.944, 7.46, 8.299], [6.15, 8.318, 6.919], [4.229, 7.445, 13.065], [0.996, 7.041, 11.944], [9.652, 7.741, 9.674], [2.75, 0.25, 9.798], [8.635, 5.38, 8.035], [1.447, 2.0, 6.166], [9.791, 9.445, 10.367], [5.9, 3.556, 13.417], [10.291, 9.659, 12.037], [9.245, 3.985, 11.925], [1.439, 2.85, 10.919], [1.71, 0.561, 5.445], [5.754, 2.275, 11.065], [7.256, 10.181, 11.098], [3.375, 7.465, 6.403], [9.518, 6.581, 5.825], [6.607, 2.519, 12.46], [7.717, 8.217, 6.499], [4.362, 5.704, 9.693], [3.365, 7.484, 8.028], [2.111, 4.739, 6.548], [3.742, 8.258, 11.824], [8.258, 4.146, 9.01], [6.875, 0.624, 7.56], [3.033, 4.495, 7.844], [9.944, 7.774, 8.113], [6.718, 1.065, 13.273], [0.266, 3.304, 11.89], [5.924, 9.937, 7.012], [8.842, 2.826, 8.258], [8.04, 8.011, 9.801], [4.935, 7.755, 5.948], [0.576, 4.932, 7.047], [10.242, 9.147, 5.919], [0.038, 6.801, 10.564], [8.102, 9.665, 9.865], [5.567, 2.786, 9.536], [5.98, 1.523, 8.552], [9.04, 5.089, 12.994], [7.478, 10.212, 12.782], [9.005, 4.486, 10.371], [9.14, 10.471, 12.792], [1.67, 0.915, 8.775], [10.326, 1.927, 6.288], [8.086, 10.448, 8.405], [2.35, 4.048, 10.297], [7.124, 8.968, 13.652], [6.586, 1.503, 18.773], [1.747, 0.505, 17.061], [1.421, 4.784, 24.55], [1.384, 10.451, 18.962], [8.426, 6.229, 23.02], [1.374, 8.952, 20.531], [3.394, 9.343, 19.112], [10.143, 7.908, 20.304], [5.114, 10.475, 16.762], [1.455, 1.15, 20.816], [6.669, 2.393, 22.544], [10.324, 2.505, 20.452], [1.414, 2.34, 24.488], [7.034, 6.891, 18.559], [3.17, 3.636, 24.127], [1.334, 6.447, 20.916], [6.671, 3.643, 24.131], [1.775, 4.015, 17.697], [4.924, 10.034, 24.547], [3.24, 2.5, 20.501], [10.168, 7.636, 22.53], [3.024, 7.728, 20.334], [10.203, 1.322, 18.875], [10.189, 9.325, 18.722], [8.468, 0.082, 19.0], [4.92, 0.158, 18.667], [6.674, 10.363, 22.734], [8.427, 10.041, 24.545], [6.489, 2.597, 20.428], [3.174, 5.107, 22.735], [1.632, 3.707, 20.515], [6.844, 7.783, 20.346], [10.17, 10.362, 22.723], [3.288, 1.557, 18.761], [3.169, 2.386, 22.539], [10.206, 6.562, 18.683], [4.924, 0.978, 23.025], [10.174, 8.89, 24.113], [1.422, 0.974, 23.012], [10.163, 2.39, 22.533], [4.733, 3.728, 20.31], [8.698, 4.044, 17.022], [8.454, 6.492, 20.813], [8.422, 2.348, 24.496], [4.924, 6.225, 23.024], [7.136, 4.193, 19.535], [3.175, 8.888, 24.117], [6.684, 7.641, 22.538], [3.178, 7.634, 22.534], [3.176, 10.359, 22.726], [4.918, 4.786, 24.555], [9.873, 4.174, 19.562], [2.802, 6.459, 18.823], [1.423, 7.593, 24.483], [4.904, 1.145, 20.895], [1.202, 5.209, 19.183], [8.435, 5.361, 18.657], [8.434, 7.597, 24.495], [6.673, 5.114, 22.741], [8.488, 9.094, 20.544], [8.422, 0.982, 23.018], [1.423, 6.22, 23.016], [2.615, 2.458, 16.806], [4.917, 2.343, 24.501], [8.41, 1.541, 20.799], [4.929, 7.594, 24.493], [8.423, 4.791, 24.552], [10.173, 5.108, 22.731], [4.948, 6.995, 20.748], [6.679, 8.891, 24.123], [10.169, 3.637, 24.123], [1.425, 10.034, 24.538], [8.197, 0.029, 17.07], [3.183, 9.601, 15.022], [7.702, 5.122, 16.72], [4.935, 5.192, 18.221], [6.761, 6.458, 12.36], [6.938, 8.616, 16.316], [3.376, 4.277, 13.649], [4.402, 3.246, 16.516], [6.638, 2.258, 16.111], [3.679, 9.926, 12.139], [10.447, 5.36, 15.232], [10.141, 1.226, 15.386], [1.962, 2.74, 15.015], [6.412, 9.412, 19.194]]}, "structure_after_r2SCAN": {"cell_angstrom": [10.5, 10.5, 30.0], "elements": "Si O Si O O O O O O Si O O O O Si Si O Si O Si O O O O Si O Si Si O O Si O O Si Si Si O O O Si O Si O O O Si Si Si Si O O O O O O O O O O O Si Si O O Si O O Si O O O O O O O Hf Hf O O Hf O O O Hf O O Hf O Hf O O Hf O Hf O O Hf Hf O O Hf O O Hf O O O O Hf Hf Hf O O O O O Hf O Hf O O O O O O O O Hf Hf O O O Hf Hf Hf O O O O O O Hf Hf O O Rb O Ba Rb Ba Ba O Ba O Rb Rb O O", "tags": "00010100001101010001111001111001111101100101001000011001000111011110001111212111112121212121211111221211212122221112212222211211122122121222122211111111111111", "positions_angstrom": [[9.522, 5.212, 6.667], [1.116, 10.161, 7.878], [8.882, 2.516, 6.66], [-0.009, 8.253, 12.608], [2.77, 6.05, 5.835], [1.143, 10.52, 11.977], [8.828, 3.955, 5.883], [6.67, 3.954, 9.233], [2.35, 8.626, 5.953], [1.227, 9.735, 6.288], [1.378, 5.923, 12.714], [2.211, 8.014, 11.233], [7.623, 1.512, 6.393], [4.618, 8.201, 10.394], [9.323, 7.994, 6.607], [3.649, 4.277, 9.308], [2.025, 3.406, 5.572], [4.542, 7.228, 9.118], [2.175, 1.933, 7.623], [2.631, 0.398, 11.415], [8.119, 2.686, 11.82], [0.789, 1.852, 9.764], [2.61, 1.99, 11.748], [5.944, 7.46, 8.299], [6.15, 8.318, 6.919], [4.19, 7.405, 12.989], [0.988, 7.128, 11.848], [9.629, 7.787, 9.661], [2.77, 0.268, 9.786], [8.635, 5.38, 8.035], [1.447, 2.0, 6.166], [9.781, 9.491, 10.338], [5.978, 3.697, 13.25], [10.28, 9.724, 12.009], [9.212, 3.919, 11.881], [1.442, 2.838, 10.929], [1.71, 0.561, 5.445], [5.628, 2.283, 11.034], [7.225, 10.275, 11.039], [3.375, 7.465, 6.403], [9.518, 6.581, 5.825], [6.582, 2.554, 12.359], [7.717, 8.217, 6.499], [4.357, 5.708, 9.703], [3.365, 7.484, 8.028], [2.111, 4.739, 6.548], [3.739, 8.299, 11.795], [8.258, 4.146, 9.01], [6.875, 0.624, 7.56], [3.033, 4.495, 7.844], [9.944, 7.774, 8.113], [6.689, 1.141, 13.216], [0.225, 3.254, 11.848], [5.924, 9.937, 7.012], [8.842, 2.826, 8.258], [8.024, 8.047, 9.807], [4.935, 7.755, 5.948], [0.576, 4.932, 7.047], [10.242, 9.147, 5.919], [0.039, 6.836, 10.5], [8.093, 9.697, 9.861], [5.553, 2.796, 9.509], [5.98, 1.523, 8.552], [8.968, 4.876, 13.075], [7.463, 10.307, 12.711], [9.008, 4.537, 10.361], [9.127, 10.557, 12.722], [1.67, 0.915, 8.775], [10.326, 1.927, 6.288], [8.086, 10.448, 8.405], [2.361, 4.03, 10.297], [7.109, 9.048, 13.547], [6.33, 2.489, 18.45], [1.489, 1.397, 16.756], [1.159, 5.818, 24.194], [1.116, 11.431, 18.672], [8.164, 7.263, 22.663], [1.115, 9.94, 20.191], [3.148, 10.327, 18.796], [9.88, 8.894, 19.951], [4.818, 11.419, 16.476], [1.194, 2.169, 20.476], [6.407, 3.427, 22.188], [10.062, 3.521, 20.093], [1.152, 3.375, 24.131], [6.744, 7.879, 18.214], [2.907, 4.67, 23.77], [1.077, 7.44, 20.536], [6.409, 4.677, 23.774], [1.584, 4.994, 17.334], [4.662, 11.069, 24.19], [2.969, 3.513, 20.157], [9.906, 8.67, 22.172], [2.767, 8.707, 19.977], [9.952, 2.311, 18.538], [9.925, 10.306, 18.394], [8.217, 1.073, 18.692], [4.66, 1.151, 18.373], [6.412, 11.397, 22.377], [8.164, 11.075, 24.188], [6.229, 3.609, 20.085], [2.912, 6.141, 22.378], [1.37, 4.72, 20.138], [6.574, 8.773, 20.008], [9.908, 11.396, 22.366], [3.015, 2.526, 18.432], [2.906, 3.42, 22.182], [9.943, 7.555, 18.304], [4.662, 2.012, 22.668], [9.912, 9.924, 23.756], [1.159, 2.009, 22.655], [9.9, 3.424, 22.176], [4.464, 4.722, 19.904], [8.404, 5.04, 16.683], [8.197, 7.497, 20.444], [8.16, 3.382, 24.14], [4.662, 7.26, 22.667], [6.88, 5.198, 19.193], [2.913, 9.922, 23.76], [6.422, 8.675, 22.181], [2.915, 8.669, 22.178], [2.914, 11.393, 22.37], [4.656, 5.821, 24.198], [9.624, 5.168, 19.165], [2.544, 7.479, 18.421], [1.161, 8.627, 24.126], [4.641, 2.167, 20.544], [0.95, 6.21, 18.805], [8.168, 6.356, 18.289], [8.171, 8.631, 24.138], [6.411, 6.148, 22.384], [8.224, 10.087, 20.207], [8.159, 2.016, 22.662], [1.161, 7.255, 22.659], [2.379, 3.36, 16.503], [4.654, 3.378, 24.144], [8.149, 2.551, 20.445], [4.667, 8.628, 24.136], [8.161, 5.826, 24.195], [9.91, 6.142, 22.374], [4.681, 7.977, 20.4], [6.417, 9.925, 23.766], [9.907, 4.671, 23.766], [1.162, 11.069, 24.181], [7.949, 0.994, 16.762], [2.782, 10.097, 15.231], [7.365, 6.068, 16.359], [4.674, 6.142, 17.822], [6.863, 6.497, 12.644], [6.641, 9.535, 16.138], [3.478, 4.674, 13.449], [4.15, 4.146, 16.082], [6.532, 3.172, 15.884], [3.701, 9.95, 12.14], [10.428, 5.942, 15.03], [9.949, 1.989, 14.973], [1.704, 3.499, 14.726], [6.145, 10.394, 18.869]]}, "run_times": ["melt and quench of 2 cells with the learned potential PET-MAD, 64 runs (158 atoms): 2,030 to 7,822 s each on 4 vCPUs (AMD EPYC, Intel Xeon).", "r²SCAN relaxation, 126 runs (158 atoms): 132 to 1,208 s each on 16 vCPUs (AMD EPYC, Intel Xeon).", "HSE06 single point, 4 runs (158 atoms): 403 to 913 s each on 16 vCPUs (AMD EPYC, Intel Xeon)."]}